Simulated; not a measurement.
{"formula": "NaLuS2", "space_group": "R-3m", "property": "relaxed structure and ground state", "method": {"name": "MS2", "program": "VASP 6.6.1", "in_general": "The crystal is relaxed with density functional theory in VASP, a plane-wave PAW code, using MS2, a meta-GGA functional, with spin. DFT starts from a learned potential's guess (PET-MAD or PET-OMat) where that lies near the starting structure, and from the starting structure too where the guess goes far. A few collinear magnetic orders are tried wherever a moment survives, and the relaxation keeps the starting symmetry unless such an order lowers it. All this is at 0 K, for perfectly ordered crystals, without zero-point energy, spin–orbit coupling, a Hubbard U or long-range dispersion forces. VASP gives the energies, forces and stresses, and our own optimiser moves the atoms and the cell, with the stress corrected for the finite cutoff. In our tests, runs on one structure settled in states up to 0.17 eV per atom apart, and volumes were up to 8% too small."}, "values": {"volume_Å3_per_atom": 21.32, "density_g_per_cm3": 5.1, "formation_energy_eV_per_atom": -1.962, "band_gap_eV": 2.54, "least_direct_gap_eV": 3.51, "magnetic_order": "none"}, "structure": {"cell": {"a": 3.865, "c": 19.78}, "sites": [["Na", "3a", 0, 0, 0], ["Lu", "3b", 0, 0, 0.5], ["S", "6c", 0, 0, 0.2416]], "relaxed_in": "MS2", "starting_structure": "a measured one from the Crystallography Open Database", "before_relaxation": {"space_group": "R-3m", "cell": {"a": 3.891, "c": 19.85}, "sites": [["Na", "3a", 0, 0, 0], ["Lu", "3b", 0, 0, 0.5], ["S", "6c", 0, 0, 0.2415]]}}, "measured": ["Measured at 300 K: a = 3.891 Å and c = 19.850 Å (Fábry et al., Acta Crystallographica C, 2014; COD 2019541). The relaxed volume is 1.7% smaller. In the measured cell, the relaxed fractional coordinates put every atom within 0.01 Å of its measured place."], "notes_on_the_results": {"notes": ["Relaxed NaLuS₂: space group R-3m, 4 atoms in the primitive cell, 21.32 Å³ per atom, 5.10 g/cm³", "Neighbours: Na has 6 S at 2.88 Å [NaS₆ octahedron, angles 84 to 96°]. Lu has 6 S at 2.68 Å [LuS₆ octahedron]. S has 3 Lu at 2.68 Å and 3 Na at 2.88 Å. The shortest Na–Na distance is 3.86 Å, Lu–Lu 3.86 Å and Na–Lu 3.98 Å.", "Formation energy: −1.962 eV per atom, from bcc Na (space group Im-3m), hcp Lu (space group P6_3/mmc) and orthorhombic S₈ (space group Fddd).", "Magnetism: no moments survive from a start with parallel spins.", "Band gap (MS2): 2.54 eV, indirect, from Γ to the zone-boundary point k = (0, 0.5, 1). The least direct gap is 3.51 eV, at the zone-boundary point k = (0, 0.5, 1). Here k is in the reciprocal axes of the conventional cell."]}, "run_times": {"this_calculation": ["VASP, MS2 single point, 2 runs (4 atoms): 68 s (64 k-points, spin-polarised, light settings) and 85 s (256 k-points) on 4 vCPUs (Intel Xeon).", "The learned potential PET-OMat, finite-difference Hessian to precondition DFT's relaxation (4 atoms): 11 s on 4 vCPUs (AMD EPYC).", "VASP, MS2 relaxation (4 atoms, 64 k-points, 3 steps): 3.2 min on 4 vCPUs (Intel Xeon).", "VASP, MS2 single point with band energies (4 atoms, 108 k-points, bands at 96 k-points): 3.2 min on 4 vCPUs (Intel Xeon).", "Together these used 37 vCPU-minutes."]}}